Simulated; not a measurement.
{"formula": "Mg2Cu", "space_group": "Fddd", "property": "surface energy and work function", "of": {"face": "(0 1 0)", "termination": "Mg, with Mg2Cu2 at 0.75 Å beneath it as cut"}, "method": {"name": "r²SCAN on a slab", "program": "dft", "known_error": "In our r²SCAN tests, work functions were 0.2 eV too low on average and up to 0.7 (37 faces of 16 crystals), and five elements' mean surface energies within 21% of measurement; compounds' are untested."}, "notes": ["The surface stress is rough: in our test on one face of a metal, it went from 0.8 to 1.9 N/m with the mesh and the thickness.", "The cut breaks 33.7 Mg–Mg (2.97 to 3.37 Å), 16.8 Mg–Cu (2.69 to 2.74 Å) and 4.2 Cu–Cu (2.59 Å) bonds per nm², for the two new faces together.", "The slab is bare and stoichiometric. A learned potential (PET-OMat) chose its cut and starting positions, from which r²SCAN relaxed it. A reconstruction may have been missed, and no other thickness was tried."], "structure": {"origin_choice": 2, "cell": {"a": 5.221, "b": 8.96, "c": 18.2}, "sites": [["Mg", "16f", 0.125, 0.2909, 0.125], ["Mg", "16g", 0.125, 0.125, 0.5413], ["Cu", "16g", 0.125, 0.125, 0.2515]], "relaxed_in": "r²SCAN", "starting_structure": "a measured one from the Crystallography Open Database", "slab": {"atoms": 36, "thickness_A": 13.4, "surface_cell": {"a": 5.22, "b": 9.47, "gamma": 106.0}}}, "values": {"surface_energy_J_per_m2": 1.11, "work_function_eV": 3.79, "tensile_surface_stress_averaged_over_directions_N_per_m": 0.7, "outer_atoms_move_out_from_slab_middle_A": {"Mg": 0.02}}, "ground_state": {"method": "r²SCAN", "program": "dft", "energy_above_hull_meV_per_atom": 0, "magnetic_order": "none"}, "notes_on_the_results": {"notes": ["Another cut of this face gives 1.16 J/m²."]}, "run_times": {"this_property": ["The learned potential PET-OMat, first guess at the structure, which DFT may not use (12 atoms): 11 s on 4 vCPUs (AMD EPYC).", "The learned potential PET-OMat, screening and relaxations of candidate slabs, 4 runs (at most 112 atoms): from 44 s (1 face) to 4.5 min (14 faces) on 16 vCPUs (AMD EPYC), summing to 7.1 min.", "r²SCAN relaxation in a fixed cell, 5 runs (cell with vacuum): from 28 s (24 atoms, 49 k-points, 4 steps) to 77 s (36 atoms, 28 k-points, 4 steps) on 16 vCPUs (AMD EPYC), summing to 3.8 min.", "r²SCAN single point, 9 runs: from 20 s (12 atoms, 968 k-points) to 75 s (48 atoms, 77 k-points, cell with vacuum) on 16 vCPUs (AMD EPYC), summing to 7.2 min.", "Together these used 4.8 vCPU-hours.", "These runs were for 5 cuts of its faces together."]}}